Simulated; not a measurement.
{"material": "HfO2 with Gd on 6.25% of the cation sites and compensating vacancies on 1.56% of the O sites, as a (001) film at +1% biaxial strain", "series": ["Fluorite oxides with 2 Gd on cation sites and 1 anion vacancy, in a cell of 32 formula units, as a (001) film at +1% strain: the host changes", "HfO2 with 2 X on cation sites and 1 anion vacancy, in a cell of 32 formula units, as a (001) film at +1% strain: the element X changes", "HfO2 with 2 Gd on cation sites and 1 anion vacancy, in a cell of 32 formula units, as a (001) film: the strain changes"], "method": "Plane-wave PAW DFT in our DFT code, with static nuclei, in a neutral periodic cell of 32 formula units, Hf30Gd2O63. Structures were searched with the learned potential PET-MAD, which also proposed the steps, and relaxed on r²SCAN+rVV10's forces at the k-point (¼, ¼, ¼). Values in r²SCAN, PBEsol and LDA are each relaxed again in that functional, on its own lattice, and HSE06's are single points on the r²SCAN+rVV10 structures. Energies, gaps and charges are taken on four k-points that include Γ, after a search for lower electronic states, which also tries spin in the main method, and in the others if the gap is narrow. A gap is between the last filled and the first empty level there, a defect's included. The smooth cutoff is centred at 570 eV, or 510 eV in HSE06. The film is a bulk cell with no surfaces, whose plane is held at this strain from the same composition's stress-free polar phase (positive is tensile). It can stretch and shear out of that plane. The polar phase's long axis is a, its polar and spacer layers alternate along b, and its polar axis is c. Space groups are those of the pure oxides. Each phase was tested for a plateau by relaxing its atoms further, towards 0.001 eV/Å, and then its cell if they moved, and any fall of over 0.5 meV per formula unit was kept. The cations are in one fixed quasi-random arrangement. The 4f shell of Gd is held in the core. Coordinations are Hoppe's effective ones, with their weighted bond lengths. PET-MAD tried each compensating vacancy or guest anion on each site in turn, separately in each stress-free phase. The search for the tetragonal phase leans against forms in which Hf and Zr lose their eighth bond, and of two searches for a sevenfold phase, one that keeps it whole is preferred to one that half collapses. Each rival phase is clamped to the same plane, in the lowest of the orientations that fit it best. The polar phase has the film's named orientation, and is listed again in its own lowest one, which is the fair match for its rivals. Lattices are in the first one's axes. The orientations that are tried follow the pure phase's shape and symmetry, so with dopants or vacancies an untried one can lie lower. The other methods keep the main one's orientations, which needn't be their lowest, as the functionals differ in how far they favour a denser one. A phase that wasn't found may last in an orientation that fits less well. Two cells' levels are lined up by the mean electrostatic potential at their O atoms. There is no vibrational, surface or interface energy.", "known_errors": ["The checks against measurements give mean differences, for r²SCAN+rVV10 unless another method is named. Our marks were set beforehand. A value's is in brackets, and changes between compositions or stresses have to be within 50% of their size, with 80% going the right way.", "The polar phase's lattice constants, against measured ones of HfO2 with Ce, Y or Zr and of ZrO2: 0.6% off on 16 values (mark 1%). This met our marks.", "The HSE06 gap, against a film of Hf0.5Zr0.5O2: 6% too high on 1 value (mark 10%). This met our marks.", "The tetragonal phase's energy over the monoclinic's at 0 K, against the heats of that change in hot HfO2 and ZrO2: 28% too high on 2 values (mark 30%); the change is 98% off. This missed our marks.", "Whether the dopants with which one lab found a high remanent polarisation (Y, La, Sr, Ba, Nd, Sm and Er) favour polar over monoclinic HfO2, at 6.25%, more than those with a low one (Al, Ga, In, Mg, Co and Ni): 42 of 42 pairs go the right way. This met our marks. The order within either group wasn't tested.", "Which way HfO2's phases move with more Y, Sr, Ba, Mg or Ce, against experiment: 5 of 6 go the right way. This met our marks. The wrong one is Mg's.", "Other dopants weren't checked, nor the effects of vacancies or strain.", "VASP's r²SCAN+rVV10 differs by 6% on 23 energies (of 36 meV per formula unit on average).", "In undoped crystals, on 33 energies (of 47 meV per formula unit on average), the differences from the RPA are 6% for r²SCAN+rVV10, 33% for r²SCAN, 13% for PBEsol, 35% for LDA and 50% for HSE06.", "A doped cell's stress-free phases are searched twice, the second time harder. So a lower form may remain.", "Another quasi-random arrangement of the dopants changed 84 energies between phases by 24% on average, and 28 meV per formula unit at most."], "doubts": ["Some of these results are doubtful; see the notes after them."], "energy_over_the_polar_phase_meV_per_formula_unit": {"monoclinic (P2₁/c)": {"r²SCAN+rVV10": -25.8, "r²SCAN": -40.7, "PBEsol": -43.6, "LDA": -33.2, "HSE06": -47.4, "methods_agree_on_the_sign": "yes"}, "antipolar orthorhombic (Pbca)": {"r²SCAN+rVV10": -18.5, "r²SCAN": -14.8, "PBEsol": -14.4, "LDA": -15.1, "HSE06": -9.9, "methods_agree_on_the_sign": "yes"}, "tetragonal (P4₂/nmc)": {"r²SCAN+rVV10": 23.0, "r²SCAN": 4.9, "PBEsol": 5.4, "LDA": 21.3, "HSE06": 4.0, "methods_agree_on_the_sign": "yes"}, "best-oriented polar": {"r²SCAN+rVV10": -5.7, "r²SCAN": -5.7, "PBEsol": -5.3, "LDA": -5.4, "HSE06": -2.7, "methods_agree_on_the_sign": "yes"}}, "lowest_of_these": {"r²SCAN+rVV10": "monoclinic", "r²SCAN": "monoclinic", "PBEsol": "monoclinic", "LDA": "monoclinic", "HSE06": "monoclinic"}, "changes": {"from": "HfO2 with Gd on 6.25% of the cation sites and compensating vacancies on 1.56% of the O sites, as a (001) film at 0% biaxial strain", "the monoclinic (P2₁/c) phase's energy over that of the polar phase in the film's named orientation, in meV per formula unit": {"r²SCAN+rVV10": -5.7, "r²SCAN": -4.5, "PBEsol": -5.9, "LDA": -7.0, "HSE06": -5.0, "methods_agree_on_the_sign": "yes"}, "the antipolar orthorhombic (Pbca) phase's energy over that of the polar phase in the film's named orientation, in meV per formula unit": {"r²SCAN+rVV10": -3.0, "r²SCAN": -2.0, "PBEsol": -2.8, "LDA": -3.8, "HSE06": 1.7, "methods_agree_on_the_sign": "too close to tell"}, "the tetragonal (P4₂/nmc) phase's energy over that of the polar phase in the film's named orientation, in meV per formula unit": {"r²SCAN+rVV10": -17.0, "r²SCAN": -34.4, "PBEsol": -30.7, "LDA": -12.7, "HSE06": -31.8, "methods_agree_on_the_sign": "yes", "note": "In the other case the tetragonal cell has lost many of its eighth bonds."}, "the best-oriented polar phase's energy over that of the polar phase in the film's named orientation, in meV per formula unit": {"r²SCAN+rVV10": -5.7, "r²SCAN": -5.7, "PBEsol": -5.3, "LDA": -5.4, "HSE06": -2.7, "methods_agree_on_the_sign": "yes"}, "the polar phase's gap, in eV": {"r²SCAN+rVV10": 0.0, "r²SCAN": 0.01, "PBEsol": 0.0, "LDA": 0.0, "HSE06": 0.0, "methods_agree_on_the_sign": "too close to tell"}, "the polar phase's last filled and first empty levels, in eV": {"HSE06": [-0.02, -0.02]}}, "phases": {"polar orthorhombic (Pca2₁)": {"search": "PET-MAD relaxed 17 starts, of which 17 kept this phase, and r²SCAN+rVV10 refined 1.", "r²SCAN+rVV10": {"a_b_c_A": [5.303, 5.087, 5.046], "angles_deg": [89.7, 90.0, 90.0], "volume_per_cation_site_A3": 34.03, "by_element": {"Gd": {"coordination": 6.4, "bond_A": 2.299, "bader_charge_e": 2.2}, "Hf": {"coordination": 6.6, "bond_A": 2.136, "bader_charge_e": 2.73}, "O": {"coordination": 3.4, "bond_A": 2.141, "bader_charge_e": -1.37}}, "mean_anion_shifts_from_fluorite_A": {"tetragonal_along_a": 0.354, "polar_along_c": 0.265, "antipolar_along_c": 0.268}, "mean_stress_in_the_plane_GPa": 4.4, "rms_shift_from_the_pure_phase_A": 0.1}, "r²SCAN": {"a_b_c_A": [5.32, 5.1, 5.063], "angles_deg": [89.7, 90.0, 90.0]}, "PBEsol": {"a_b_c_A": [5.299, 5.086, 5.043], "angles_deg": [89.7, 90.0, 90.0]}, "LDA": {"a_b_c_A": [5.251, 5.046, 4.996], "angles_deg": [89.7, 90.0, 90.0]}, "gap_eV": {"r²SCAN+rVV10": 3.8, "r²SCAN": 3.89, "PBEsol": 3.4, "LDA": 3.36, "HSE06": 4.91}, "lowest_sites_found": [{"what": "anion vacancy", "bonded_sites": ["Gd", "Hf", "Hf"], "nearest_dopant_A": 2.0}]}, "monoclinic (P2₁/c)": {"search": "PET-MAD relaxed 22 starts, of which 22 kept this phase, and r²SCAN+rVV10 refined 4.", "r²SCAN+rVV10": {"a_b_c_A": [5.303, 5.087, 5.244], "angles_deg": [98.8, 90.1, 90.0], "volume_per_cation_site_A3": 34.95, "by_element": {"Gd": {"coordination": 6.8, "bond_A": 2.297, "bader_charge_e": 2.2}, "Hf": {"coordination": 6.6, "bond_A": 2.13, "bader_charge_e": 2.72}, "O": {"coordination": 3.4, "bond_A": 2.136, "bader_charge_e": -1.36}}, "mean_stress_in_the_plane_GPa": 2.9}, "r²SCAN": {"a_b_c_A": [5.32, 5.1, 5.272], "angles_deg": [99.0, 90.1, 90.0]}, "PBEsol": {"a_b_c_A": [5.299, 5.086, 5.254], "angles_deg": [99.1, 90.1, 90.0]}, "LDA": {"a_b_c_A": [5.251, 5.046, 5.204], "angles_deg": [99.1, 90.1, 90.0]}, "gap_eV": {"r²SCAN+rVV10": 4.33, "r²SCAN": 4.42, "PBEsol": 3.89, "LDA": 3.81, "HSE06": 5.47}, "last_filled_and_first_empty_levels'_shifts_from_the_polar_phase_eV": {"HSE06": [-0.04, 0.53]}, "lowest_sites_found": [{"what": "anion vacancy", "bonded_sites": ["Hf", "Hf", "Hf"], "nearest_dopant_A": 3.5}]}, "antipolar orthorhombic (Pbca)": {"search": "PET-MAD relaxed 18 starts, of which 18 kept this phase, and r²SCAN+rVV10 refined 2.", "r²SCAN+rVV10": {"a_b_c_A": [5.303, 5.087, 4.994], "angles_deg": [89.6, 90.0, 90.0], "volume_per_cation_site_A3": 33.68, "by_element": {"Gd": {"coordination": 6.9, "bond_A": 2.321, "bader_charge_e": 2.21}, "Hf": {"coordination": 6.6, "bond_A": 2.133, "bader_charge_e": 2.73}, "O": {"coordination": 3.4, "bond_A": 2.138, "bader_charge_e": -1.37}}, "mean_stress_in_the_plane_GPa": 3.1}, "r²SCAN": {"a_b_c_A": [5.32, 5.1, 5.01], "angles_deg": [89.6, 90.1, 90.0]}, "PBEsol": {"a_b_c_A": [5.299, 5.086, 4.993], "angles_deg": [89.6, 90.1, 90.0]}, "LDA": {"a_b_c_A": [5.251, 5.046, 4.95], "angles_deg": [89.6, 90.1, 90.0]}, "gap_eV": {"r²SCAN+rVV10": 4.44, "r²SCAN": 4.51, "PBEsol": 3.94, "LDA": 3.89, "HSE06": 5.55}, "last_filled_and_first_empty_levels'_shifts_from_the_polar_phase_eV": {"HSE06": [-0.09, 0.55]}, "lowest_sites_found": [{"what": "anion vacancy", "bonded_sites": ["Hf", "Hf", "Hf", "Hf"], "nearest_dopant_A": 4.1}]}, "tetragonal (P4₂/nmc)": {"search": "PET-MAD relaxed 25 starts, of which 25 kept this phase, and r²SCAN+rVV10 refined 4.", "r²SCAN+rVV10": {"a_b_c_A": [5.303, 5.087, 5.161], "angles_deg": [90.2, 81.7, 90.0], "volume_per_cation_site_A3": 34.44, "by_element": {"Gd": {"coordination": 6.9, "bond_A": 2.303, "bader_charge_e": 2.21}, "Hf": {"coordination": 6.4, "bond_A": 2.109, "bader_charge_e": 2.72}, "O": {"coordination": 3.3, "bond_A": 2.117, "bader_charge_e": -1.36}}, "mean_stress_in_the_plane_GPa": -3.3, "rms_shift_from_the_pure_phase_A": 0.39, "share_of_Hf_and_Zr_with_eight_bonds_of_those_that_vacancies_allow": 0.0}, "r²SCAN": {"a_b_c_A": [5.32, 5.1, 5.184], "angles_deg": [90.2, 81.3, 90.0]}, "PBEsol": {"a_b_c_A": [5.299, 5.086, 5.173], "angles_deg": [90.1, 81.0, 90.0]}, "LDA": {"a_b_c_A": [5.251, 5.046, 5.122], "angles_deg": [90.1, 81.2, 90.0]}, "gap_eV": {"r²SCAN+rVV10": 4.72, "r²SCAN": 4.81, "PBEsol": 4.23, "LDA": 4.16, "HSE06": 5.87}, "last_filled_and_first_empty_levels'_shifts_from_the_polar_phase_eV": {"HSE06": [0.0, 0.95]}, "lowest_sites_found": [{"what": "anion vacancy", "bonded_sites": ["Hf", "Hf", "Hf"], "nearest_dopant_A": 4.1}]}, "non-polar orthorhombic (Pbcn)": {"search": "PET-MAD relaxed 2 starts, of which 0 kept this phase, and r²SCAN+rVV10 refined 1.", "not_found": "In r²SCAN+rVV10 it relaxed to a structure nearer to the polar phase. It ended 0.10 Å rms from the pure polar phase, with 0 atoms over 0.7 Å from its sites, and 6% of the way to another variant of it. That end lies at -1.3 meV per formula unit from the polar phase."}, "best-oriented polar": {"search": "PET-MAD relaxed 18 starts, of which 18 kept this phase, and r²SCAN+rVV10 refined 2.", "r²SCAN+rVV10": {"a_b_c_A": [5.303, 5.087, 5.014], "angles_deg": [89.7, 90.1, 90.0], "volume_per_cation_site_A3": 33.82, "by_element": {"Gd": {"coordination": 6.4, "bond_A": 2.295, "bader_charge_e": 2.2}, "Hf": {"coordination": 6.6, "bond_A": 2.132, "bader_charge_e": 2.73}, "O": {"coordination": 3.4, "bond_A": 2.137, "bader_charge_e": -1.37}}, "mean_stress_in_the_plane_GPa": 2.3}, "r²SCAN": {"a_b_c_A": [5.32, 5.1, 5.03], "angles_deg": [89.7, 90.1, 90.0]}, "PBEsol": {"a_b_c_A": [5.299, 5.086, 5.013], "angles_deg": [89.7, 90.1, 90.0]}, "LDA": {"a_b_c_A": [5.251, 5.046, 4.97], "angles_deg": [89.7, 90.1, 90.0]}, "gap_eV": {"r²SCAN+rVV10": 3.83, "r²SCAN": 3.91, "PBEsol": 3.43, "LDA": 3.39, "HSE06": 4.94}, "last_filled_and_first_empty_levels'_shifts_from_the_polar_phase_eV": {"HSE06": [-0.01, 0.02]}}}, "r²SCAN+rVV10_structure_of_the_polar_phase": {"cell_A": [[10.607, 0.0, 0.0], [0.0, 10.173, 0.0], [0.001, 0.05, 10.091]], "fractional_positions": {"Gd": "0.0103 0.0036 0.0024; 0.2369 0.5094 0.2545", "Hf": "0.0151 0.0088 0.4992; 0.9810 0.2456 0.2521; 0.9807 0.2431 0.7510; 0.0145 0.5094 0.0002; 0.0159 0.5085 0.5033; 0.9848 0.7417 0.2500; 0.9829 0.7387 0.7484; 0.2338 0.0121 0.2547; 0.2325 0.0042 0.7452; 0.2602 0.2311 0.9806; 0.2643 0.2400 0.5030; 0.2339 0.5084 0.7512; 0.2669 0.7431 0.9991; 0.2665 0.7448 0.5022; 0.5164 0.0081 0.0019; 0.5175 0.0060 0.5031; 0.5015 0.2361 0.2579; 0.4852 0.2420 0.7511; 0.5144 0.5099 0.9959; 0.5132 0.5123 0.4961; 0.4850 0.7462 0.2492; 0.4840 0.7418 0.7500; 0.7397 0.0075 0.2499; 0.7336 0.0078 0.7515; 0.7646 0.2450 0.0010; 0.7672 0.2427 0.5023; 0.7326 0.5124 0.2500; 0.7316 0.5083 0.7472; 0.7668 0.7383 0.9957; 0.7667 0.7432 0.5000", "O": "0.1463 0.1551 0.1288; 0.1142 0.1469 0.3751; 0.1333 0.1419 0.6221; 0.1217 0.1497 0.8658; 0.0613 0.4074 0.1768; 0.1748 0.4047 0.4454; 0.0640 0.4121 0.6879; 0.1879 0.4119 0.9414; 0.1276 0.6568 0.1206; 0.1137 0.6469 0.3788; 0.1364 0.6426 0.6250; 0.1147 0.6388 0.8719; 0.0715 0.9129 0.2018; 0.1879 0.9163 0.4377; 0.0657 0.9075 0.6789; 0.1904 0.9043 0.9196; 0.3879 0.1399 0.1232; 0.3700 0.1110 0.3739; 0.3873 0.1091 0.6235; 0.3667 0.0993 0.8716; 0.4161 0.3550 0.4037; 0.3152 0.3381 0.6813; 0.4272 0.3430 0.9279; 0.3900 0.6146 0.1213; 0.3720 0.6210 0.3805; 0.3838 0.6046 0.6267; 0.3648 0.6083 0.8738; 0.3221 0.8530 0.1729; 0.4333 0.8477 0.4270; 0.3205 0.8407 0.6772; 0.4385 0.8402 0.9286; 0.6386 0.1428 0.1279; 0.6199 0.1417 0.3802; 0.6366 0.1439 0.6282; 0.6106 0.1435 0.8785; 0.5520 0.4085 0.1736; 0.6732 0.4041 0.4230; 0.5641 0.4069 0.6724; 0.6780 0.4081 0.9246; 0.6351 0.6431 0.1238; 0.6154 0.6451 0.3734; 0.6327 0.6427 0.6219; 0.6161 0.6440 0.8721; 0.5683 0.9147 0.1816; 0.6840 0.9086 0.4283; 0.5673 0.9088 0.6792; 0.6829 0.9112 0.9314; 0.8793 0.1181 0.1328; 0.8651 0.1068 0.3791; 0.8856 0.1070 0.6256; 0.8562 0.1152 0.8713; 0.8101 0.3470 0.1793; 0.9279 0.3441 0.4295; 0.8161 0.3432 0.6769; 0.9335 0.3397 0.9313; 0.8824 0.6075 0.1236; 0.8630 0.6071 0.3733; 0.8828 0.6068 0.6236; 0.8627 0.5971 0.8726; 0.8224 0.8459 0.1716; 0.9326 0.8403 0.4310; 0.8149 0.8409 0.6782; 0.9279 0.8251 0.9210"}}, "notes_on_the_results": {"doubts": ["The cell that is listed as tetragonal is so only on average. It has distorted with the cell's own period, and only 0% of the Hf and Zr that could have eight bonds keep them. An undistorted tetragonal phase would lie higher."]}, "run_times": ["one phase's search with PET-MAD, and its r²SCAN+rVV10 relaxations in our DFT code, 5 runs (95 atoms): 980 to 1,539 s each on 4 vCPUs (AMD EPYC).", "one phase's search with PET-MAD, and its r²SCAN+rVV10 relaxations in our DFT code, 5 runs (95 atoms): 1,012 to 1,769 s each on 8 vCPUs (AMD EPYC).", "tighter r²SCAN+rVV10 relaxations of the phases in our DFT code, 6 runs (95 atoms): 71 to 98 s each on 8 vCPUs (AMD EPYC, AMD EPYC 9755).", "one phase's r²SCAN+rVV10 relaxations in our DFT code as a clamped film, with starts and steps from PET-MAD, 6 runs (95 atoms): 147 to 584 s each on 8 vCPUs (AMD EPYC 9755, Intel Xeon).", "r²SCAN+rVV10 single points in our DFT code, with a search for lower electronic states and Bader charges (95 atoms): 2,412 s on 8 vCPUs (AMD EPYC 9755).", "the phases, bands and saddle relaxed again in r²SCAN, in our DFT code, with steps from PET-MAD (95 atoms): 5,734 s on 8 vCPUs (AMD EPYC 9755).", "tighter r²SCAN relaxations of the phases in our DFT code (95 atoms): 328 s on 8 vCPUs (AMD EPYC 9755).", "r²SCAN single points in our DFT code, with a search for lower electronic states (95 atoms): 1,164 s on 8 vCPUs (AMD EPYC 9755).", "the phases, bands and saddle relaxed again in PBEsol, in our DFT code, with steps from PET-MAD (95 atoms): 2,054 s on 8 vCPUs (AMD EPYC 9755).", "tighter PBEsol relaxations of the phases in our DFT code (95 atoms): 287 s on 8 vCPUs (AMD EPYC 9755).", "PBEsol single points in our DFT code, with a search for lower electronic states (95 atoms): 631 s on 8 vCPUs (AMD EPYC 9755).", "the phases, bands and saddle relaxed again in LDA, in our DFT code, with steps from PET-MAD (95 atoms): 2,203 s on 8 vCPUs (AMD EPYC 9755).", "tighter LDA relaxations of the phases in our DFT code (95 atoms): 367 s on 8 vCPUs (AMD EPYC 9755).", "LDA single points in our DFT code, with a search for lower electronic states (95 atoms): 673 s on 8 vCPUs (AMD EPYC 9755).", "HSE06 single points in our DFT code, with a search for lower electronic states, 3 runs (95 atoms): 15 to 89 s each on one H100."]}